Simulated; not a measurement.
{"formula": "Hf2Fe5AlB2", "space_group": "P4/mbm", "property": "Bader charges", "method": {"name": "r²SCAN, with Bader's analysis of the density", "program": "our DFT code", "known_error": "In our tests on over 100 crystals, our DFT code's and VASP's mean charges of an element differed by 0.01 e in the median, and by about 0.3 e at most, in perchlorates, where our DFT code's match a calculation with all the electrons."}, "notes": ["Sites are numbered by element in the order of the structure's list, and are given only where an element's atoms differ by 0.05 e or more.", "A Bader charge is not an oxidation state: in a salt it's usually smaller, and in an alloy it also counts how the atoms share the space.", "Our own script averages the atoms' charges, and gives any maximum of the density on a bond between two like atoms of a non-metal or metalloid to those atoms.", "Electrons between the atoms, as in an electride, count as an atom's unless the density has a maximum there.", "The values leave out spin–orbit coupling.", "The remaining notes are on the crystal's structure and ground state.", "r²SCAN puts the magnetic metals Cr, Fe and Co too low in energy beside many of their compounds, so one that has been made can seem unstable, most of all where that element is among its competing phases.", "r²SCAN can give a metal moments that are too large, or that the real one lacks, and can choose the wrong order."], "caution": "The crystal's structure or ground state is in some doubt; see the notes after the results.", "values": {"mean_charges_e": {"Hf": 1.6, "Fe": -0.56, "Al": 1.33, "B": -0.87}, "charges_of_unlike_sites_e": {"Fe1": -0.2, "Fe2": -0.65}, "mean_basin_volumes_Å3": {"Hf": 12.1, "Fe": 13.1, "Al": 8.2, "B": 8.9}}, "structure": {"cell": {"a": 8.642, "c": 3.103}, "sites": [["Hf", "4g", 0.1765, 0.6765, 0], ["Fe", "2c", 0, 0.5, 0.5], ["Fe", "8j", 0.0675, 0.2222, 0.5], ["Al", "2a", 0, 0, 0], ["B", "4g", 0.38, 0.88, 0]], "relaxed_in": "r²SCAN", "starting_structure": "a calculated one from the Alexandria database"}, "ground_state": {"method": "r²SCAN", "program": "our DFT code", "energy_above_hull_meV_per_atom": 164, "magnetic_order": "ferromagnetic", "kind_of_order_is_decided_in_this_method": false}, "notes_on_the_results": {"notes": ["The remaining notes are on the crystal's structure and ground state.", "The search of magnetic orders also led to another form, with space group P4/mbm and 11.69 Å³ per atom, which is 4 meV per atom lower.", "The magnetic order is undecided, since the lowest states are too close to rank with confidence."]}, "run_times": {"this_property": ["Our DFT code, r²SCAN single point with Bader charges (20 atoms, 400 k-points, spin-polarised): 1.7 min on 16 vCPUs (Intel Xeon)."]}}